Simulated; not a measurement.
{"series": "BH2N(CH3)2*, on the clean faces of conductors", "what_changes": "the face", "about": "These values are gathered from the members' own records, and the series may have further members that aren't given here. A pair of members is compared in the methods that have both. The methods disagree on it if two put it in opposite orders, each by more than any stated margin, and it's otherwise too close to tell if one is within that margin. Signs are counted likewise. A percentage is null where the mean size is within the margin. Agreement between methods doesn't show that they're right.", "quantities": [{"quantity": "the energy of BH2N(CH3)2(g) → BH2N(CH3)2*, in eV", "methods_and_checks": ["Plane-wave PAW DFT. rev-vdW-DF2 made the structures and vibrations, from starts that learned potentials proposed, and r²SCAN+rVV10, optB88-vdW and RPBE are single points on those structures. optB88-vdW is close kin to rev-vdW-DF2, so their agreement shows little, and RPBE has no dispersion, so it binds large fragments too weakly. A star marks what is adsorbed. Each fragment is alone in its cell on a clean face, where a film that grows is crowded and rough. Energies are electronic, with no zero-point energy unless they say so. Against 9 binding energies of H, O and small molecules on Ru, Rh and Ir, derived from measurements, the mean absolute error was 0.33 eV (29% of the mean size) in rev-vdW-DF2, 0.49 (43%) in r²SCAN+rVV10, 0.33 (29%) in optB88-vdW and 0.29 (25%) in RPBE. In rev-vdW-DF2, all of them were too strong. RPBE's error is mostly that of NH₃ and two alkanes, which it binds too weakly or not at all. In rev-vdW-DF2, 7 differences between them of over 0.2 eV (0.61 on average) were 25% off, and 100% had the right sign. So rev-vdW-DF2 missed our pass mark (0.2 eV and 25%, with differences under 50% off and 85% right in sign). Trends between faces are barely tested. No measured case had a halogen, a precursor or a large ligand, or was on Mo or a compound."], "members": [{"member": "Mo(110)", "rev-vdW-DF2": -2.5, "r²SCAN+rVV10": -2.77, "optB88-vdW": -2.39, "RPBE": -1.35}, {"member": "Mo(111)", "rev-vdW-DF2": -1.92, "r²SCAN+rVV10": -2.22, "optB88-vdW": -1.78, "RPBE": -0.77}, {"member": "Mo(321)", "rev-vdW-DF2": -2.35, "r²SCAN+rVV10": -2.66, "optB88-vdW": -2.24, "RPBE": -1.33}, {"member": "W(110)", "rev-vdW-DF2": -2.74, "r²SCAN+rVV10": -3.13, "optB88-vdW": -2.58, "RPBE": -1.59}], "agreement": {"margin": 0.05, "all methods but RPBE": {"on_each_member's_sign": {"agree": 4, "disagree": 0}, "on_each_pair's_order": {"agree": 6, "disagree": 0}}, "all methods": {"on_each_member's_sign": {"agree": 4, "disagree": 0}, "on_each_pair's_order": {"agree": 5, "disagree": 0, "too_close_to_tell": 1}}, "r²SCAN+rVV10 against rev-vdW-DF2": {"on_each_member's_sign": {"agree": 4, "disagree": 0}, "on_each_pair's_order": {"agree": 6, "disagree": 0}, "mean_difference": -0.318, "mean_absolute_difference_as_percent_of_the_mean_size": 13.4, "mean_absolute_difference_in_changes_between_members_as_percent_of_their_mean_size": 14.2}, "optB88-vdW against rev-vdW-DF2": {"on_each_member's_sign": {"agree": 4, "disagree": 0}, "on_each_pair's_order": {"agree": 6, "disagree": 0}, "mean_difference": 0.13, "mean_absolute_difference_as_percent_of_the_mean_size": 5.5, "mean_absolute_difference_in_changes_between_members_as_percent_of_their_mean_size": 6.9}, "RPBE against rev-vdW-DF2": {"on_each_member's_sign": {"agree": 4, "disagree": 0}, "on_each_pair's_order": {"agree": 5, "disagree": 0, "too_close_to_tell": 1}, "mean_difference": 1.12, "mean_absolute_difference_as_percent_of_the_mean_size": 47.0, "mean_absolute_difference_in_changes_between_members_as_percent_of_their_mean_size": 14.9}}}]}